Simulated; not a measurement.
{"step": "SiH2I2* → SiH2I* + I*", "covered_by": "I*, 13 in the cell, or 8.2 a nm²", "face": "MnP-type RhSi(011)", "about": "Part of a network of reactions for the thermal atomic layer deposition of RhSi on itself. The slab was cut from the crystal at rev-vdW-DF2's lattice (a = 5.570, b = 3.107, c = 6.393 Å), and is 7.0 Å thick, with its lowest 50% of atoms held and Si outermost. In rev-vdW-DF2 it had the lowest surface energy of 38 endings of 9 low-index faces that aren't polar, each in its smallest cell, at chemical potentials midway between those of the film's equilibria with its two neighbouring solids. In rev-vdW-DF2's tests of this slab with Cl, CO and an adatom, a finer k-mesh than the energies' moved an energy of adsorption by up to 0.02 eV (1.2%), and more held layers by 0.05 eV (3.8%), where the percentages are of those energies' mean size. The film is taken to be this form of the crystal, though it may grow in another, or be amorphous.", "method": "Plane-wave PAW DFT in our DFT code. rev-vdW-DF2 made the structures and vibrations, from starts that learned potentials proposed, and r²SCAN+rVV10, optB88-vdW and RPBE are single points on those structures. optB88-vdW is close kin to rev-vdW-DF2, so their agreement shows little. RPBE has no dispersion, so it binds large fragments too weakly, to the slab and to each other. A star marks what is adsorbed. Energies are electronic, with no zero-point energy unless they say so. PET-MAD ran with D3 dispersion. The slab is Rh48Si48, with its lowest 48 atoms held, in a cell of 1.58 nm² by 27.5 Å, with a dipole correction. Its k-mesh is 2×2 shifted for structures and 2×2 shifted for energies, which are extrapolated from a Gaussian smearing of 0.2 eV. Each energy had a search for lower electronic states. rev-vdW-DF2's also tested for a magnet, and the other methods have spin only where it found one. In a bond or a structure the slab's atoms are marked (s) and the layer's (l), and z is from the slab's highest atom under the layer alone. Atoms count as bonded within 1.22 times the sum of their covalent radii plus 0.1 Å, and hollows of different stacking aren't told apart. Wavenumbers are with the slab held still, so by the reduced mass the stretch of a bond to one of its atoms is too low, by up to about half where that atom is much the lighter. The layer is held still too, so the stretch of a heavy atom's bond to one of its light atoms can be several times too low. The layer's copies are spectators, and whatever the equation names is added to them. Every structure has that same count, which stay whole on the slab but are arranged anew, and its energy is taken against the layer alone, as its own search arranged it, which needn't be the lowest way. What is added can squeeze the spectators into the rest of a small cell, which can cost more than on a wide face at this coverage. Only a metal atom that is added, bare or in a complex, may bond to spectators, and not if one of its ligands is their like. Any other bond to one counts as another species, and so as another step. Whether such a layer would form, or last at a process's temperature, isn't tested here. Each reactant and product is at its lowest found, in a cell of its own with the whole layer. But SiH2I2* was sought by landing the free molecule, so a lower form may lie behind a barrier. A path may pass through such a form, and the values still count from the given one.", "the_layer_alone_in_rev-vdW-DF2": {"copies_by_their_bonds": {"I to 1 Si": 6, "I to 2 Rh and 1 Si": 4, "I to 2 Rh": 3}}, "search": "The learned potential PET-MAD began 36 scans and 80 guesses with the bonds half made, tried tops in 96 further arrangements of the spectators, and refined the lowest.", "known_errors": ["Against 15 barriers of small molecules on Ru, Rh, Ir and NiAl, derived from measurements (three are those of functionals that match molecular beams, one of them RPBE), the mean absolute error was 0.41 eV (46% of the mean size) in rev-vdW-DF2, 0.50 (55%) in r²SCAN+rVV10, 0.35 (39%) in optB88-vdW and 0.16 (18%) in RPBE. On average rev-vdW-DF2 put the 7 from the gas 0.56 eV (77%) too low, the 5 splittings on the surface 0.29 eV (31%) too low and the 3 recombinations 0.28 eV (22%) too high. In rev-vdW-DF2, 29 differences between them of over 0.2 eV (0.87 on average) were 58% off, and 86% had the right sign. So rev-vdW-DF2 missed our pass mark (0.2 eV and 25%, with differences under 50% off and 85% right in sign). RPBE met it. Trends between faces are barely tested. No measured case had a halogen, a precursor or a large ligand, or was on Mo or a silicide.", "That check is of clean faces. Among spectators only two values were checked, water's binding among O on Ru and CO's barrier to burning among O on Rh (with 0.44 of a layer, against the measured 0.5), and the mean absolute error was 0.18 eV (20% of the mean size) in rev-vdW-DF2, 0.33 (37%) in r²SCAN+rVV10, 0.18 (21%) in optB88-vdW and 0.27 (30%) in RPBE. These are too few for a pass.", "A lower arrangement may exist. A fragment that is no step's reactant has seldom had such a start.", "Of 161 random states and tops on covered faces, a search twice as long from another seed found one lower by over 0.1 eV for 29 (18%), by 1.12 eV at most, and only a higher one for 25. It found one for 1 of the 2 that had none.", "In 14 random cases with no spin in the narrower cells, VASP's r²SCAN+rVV10 gave the saddles' heights over their two ends within 0.008 eV of this program's on average (1.0% of their mean size), and 0.04 eV at worst."], "outcome": "Its barrier is unknown, which doesn't show that the step is slow. The search with the potential found no path from these reactants to these products. That may mean that the layer leaves it no room or reacts with it, or only that the search failed.", "reaction_energy_eV": {"covered": {"rev-vdW-DF2": 1.57, "r²SCAN+rVV10": 2.03, "optB88-vdW": 1.88, "RPBE": 2.95, "range": "1.38 eV, 65% of their mean size (0.46 eV without RPBE)", "signs": "agree"}, "clean": {"rev-vdW-DF2": -1.65, "r²SCAN+rVV10": -1.75, "optB88-vdW": -1.5, "RPBE": -1.39}}, "notes": ["SiH2I2* is bound differently on the clean face (I to 1 Rh), so the two faces' values are of unlike states."], "doubts": ["Some of these results are doubtful; see the notes after them."], "notes_on_the_results": {"doubts": ["In rev-vdW-DF2 1 of 5 starts of SiH2I2* on the clean face didn't stay as they were. The lowest of those became SiHI2* + H*, 0.65 eV below the given state, which may be short-lived.", "On PET-MAD 15 of 112 starts of SiH2I2* on the clean face broke up, so it may split as it lands. Its state is only the lowest that stayed whole.", "In rev-vdW-DF2 1 of 5 starts of SiH2I* didn't stay as they were. The lowest of those became SiHI* + H*, 0.05 eV below the given state, which may be short-lived."]}, "run_times": ["a search for a fragment's layers with the learned potential PET-MAD (116 atoms): 2,621 s on 16 vCPUs (AMD EPYC).", "anneals by molecular dynamics, and relaxations with a learned potential, and not DFT (109 atoms): 103 s on one shared H100.", "relaxations with a learned potential, and not DFT (109 atoms): 1 s on one shared H100.", "rev-vdW-DF2 relaxation of a slab in our DFT code, 4 runs (109 atoms): 130 to 286 s each on 16 vCPUs (AMD EPYC, Intel Xeon).", "rev-vdW-DF2 single point on a slab in our DFT code, with a search for lower electronic states (109 atoms): 431 s on 16 vCPUs (AMD EPYC).", "a search for a fragment's poses with the learned potential PET-MAD (101 atoms): 701 s on 16 vCPUs (AMD EPYC).", "a search for a step's saddles with the learned potential PET-MAD, 2 runs (101 to 114 atoms): 1,775 to 1,964 s each on 16 vCPUs (AMD EPYC).", "a search for a fragment's poses among spectators with the learned potential PET-MAD (114 atoms): 351 s on 16 vCPUs (AMD EPYC)."]}